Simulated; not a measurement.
{"formula": "Ti2AgIn4", "space_group": "I4/mmm", "property": "magnetic ground state among collinear orders", "method": {"name": "r²SCAN", "program": "dft", "known_error": "On metals with no moment on V to Ni or in an f shell in our tests, it told rightly whether a magnet has a net moment or is an antiferromagnet in 4 of 7, gave moments to 7 of 18 that have no magnetic order, and made weak magnets' moments several times too large. Its competing phases and elements may have used any of our builds. Put on one zero, their energies agreed within 0.13 meV per atom in nine of ten, but about one magnetic run in fifty ended in another state."}, "notes": ["The moments are spins alone, and a site's is that within a sphere whose radius is about 0.4 of its atom's shortest bond.", "r²SCAN can give a metal moments that are too large, or that the real one lacks, and can choose the wrong order."], "caution": "Some of these results are doubtful; see the notes after them.", "values": {"magnetic_order": "antiferromagnetic", "kind_of_order_is_decided_in_this_method": true, "net_moment_μB_per_formula_unit": 0.0, "site_moments_μB": {"Ti": [0.62, -0.62]}, "list_of_orders": [{"order": "the ground state's order (spins opposed in none of the Ti–Ti pairs at 3.04 Å and all at 5.01 Å)", "energy_meV_per_magnetic_atom": -18.2}, {"order": "spins opposed in none of the Ti–Ti pairs at 3.04 Å and half at 5.01 Å", "energy_meV_per_magnetic_atom": -13.9}, {"order": "spins opposed in none of the Ti–Ti pairs at 3.04 Å and 3/4 at 5.01 Å", "energy_meV_per_magnetic_atom": -13.8}, {"order": "parallel spins", "energy_meV_per_magnetic_atom": 0}, {"order": "spins opposed in all of the Ti–Ti pairs at 3.04 Å and none at 5.01 Å (0.3 μB on Ti)", "energy_meV_per_magnetic_atom": 62}]}, "structure": {"cell": {"a": 7.077, "c": 6.092}, "sites": [["Ti", "4c", 0, 0.5, 0], ["Ag", "2a", 0, 0, 0], ["In", "8f", 0.25, 0.25, 0.25]], "relaxed_in": "r²SCAN", "starting_structure": "a calculated one from the Alexandria database"}, "ground_state": {"method": "r²SCAN", "program": "dft", "energy_above_hull_meV_per_atom": 89}, "notes_on_the_results": {"notes": ["By their coarse meshes of k-points, the list's energies can be several meV off.", "In a separate calculation of its elastic constants at 0 K, a strain lowered the structure's energy, so it came out mechanically unstable. These values are for it undistorted.", "Spins are parallel out to 3.05 Å, and opposed in all of the Ti–Ti pairs at 5.00 Å and in all at 5.86 Å. The spins form alternating (100) layers, 3.5 Å apart.", "This is the lowest state found from 11 collinear starts. The list's distances and energies, per Ti, are from rougher runs with fewer k-points, on the structure relaxed from parallel spins. With the two compared states relaxed and with the full k-points, this state lies 16.2 meV per Ti below parallel spins. The list leaves out further states, from +23 up."]}}